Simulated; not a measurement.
{"formula": "MgAlON", "space_group": "Pca2_1", "property": "pair of antisites", "of": {"defect": "Al and Mg on each other's sites", "charge": 0}, "method": {"name": "r²SCAN supercell, relaxed in a fixed cell", "program": "dft", "known_error": "It wasn't checked against measurement; in our tests larger cells changed it by up to 0.52 eV, and may change it by more where the two atoms aren't neighbours or leave their sites."}, "notes": ["Two nearby atoms of unlike elements, from among Al and Mg, were exchanged in a supercell of 128 atoms that repeats every 12.0 Å, and all atoms were relaxed in the fixed cell.", "Only the neutral defect was calculated, though in a crystal with a gap a charged one may cost less.", "The remaining notes are on the crystal's structure and ground state.", "The gap in r²SCAN is typically 20 to 30% too narrow, by our tests."], "structure": {"cell": {"a": 5.525, "b": 6.355, "c": 5.062}, "sites": [["Mg", "4a", 0.0829, 0.1343, 0], ["Al", "4a", 0.0867, 0.6143, 0.0067], ["O", "4a", 0.067, 0.1382, 0.6016], ["N", "4a", 0.0975, 0.6105, 0.6374]], "relaxed_in": "r²SCAN", "starting_structure": "a calculated one from the Open Quantum Materials Database"}, "values": {"energy_to_exchange_two_nearby_atoms_eV": 1.4}, "ground_state": {"method": "r²SCAN", "program": "dft", "energy_above_hull_meV_per_atom": 85, "magnetic_order": "none"}, "notes_on_the_results": {"notes": ["The cheapest pair is Al–Mg (3.05 Å), whose exchange takes 1.40 eV.", "The mean distance to the atoms that were nearest to each site goes from 1.87 to 2.02 Å with Mg on Al's site (1 O and 3 N) and from 2.01 to 1.83 Å with Al on Mg's site (3 O and 1 N).", "The crystal's gap in r²SCAN is 3.57 eV, and the swap leaves no level deep in it, and no free electrons or holes. Its filled levels lie up to about 0.3 eV above the valence band.", "A learned potential (PET-OMat) gave DFT its first guesses, and found no other low minimum by pushing the atoms around this pair, leaving aside any in which it goes back. Also relaxed: Al–Mg (3.21 Å), 0.03 eV higher; Al–Mg (3.30 Å), 0.04 eV higher; Al–Mg (3.16 Å), 0.07 eV higher; Al–Mg (3.11 Å), 0.08 eV higher."]}, "run_times": {"this_property": ["The learned potential PET-OMat, relaxations of a supercell with an antisite pair (128 atoms, 5 defect positions): 46 s on 16 vCPUs (AMD EPYC).", "r²SCAN relaxation in a fixed cell, 6 runs (128 atoms, 4 k-points, 4 steps): 24 to 49 s each on 16 vCPUs, summing to 3.2 min.", "r²SCAN single point, 15 runs (128 atoms): from 26 s (4 k-points, spin-polarised) to 2.0 min (16 k-points) on 16 vCPUs, summing to 16 min.", "r²SCAN single point, 2 runs (16 atoms): 12 s (32 k-points) and 23 s (128 k-points) on 4 vCPUs (Intel Xeon).", "Together these used 5.2 vCPU-hours.", "Its runs, timed or not, include those on the perfect crystal."]}}